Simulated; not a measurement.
{"formula": "VW3Mo4", "space_group": "Pmmm", "property": "Bader charges", "method": {"name": "r²SCAN, with Bader's analysis of the density", "program": "our DFT code", "known_error": "In our tests on over 100 crystals, our DFT code's and VASP's mean charges of an element differed by 0.01 e in the median, and by about 0.3 e at most, in perchlorates, where our DFT code's match a calculation with all the electrons."}, "notes": ["Sites are numbered by element in the order of the structure's list, and are given only where an element's atoms differ by 0.05 e or more.", "A Bader charge is not an oxidation state: in a salt it's usually smaller, and in an alloy it also counts how the atoms share the space.", "Our own script averages the atoms' charges, and gives any maximum of the density on a bond between two like atoms of a non-metal or metalloid to those atoms.", "Electrons between the atoms, as in an electride, count as an atom's unless the density has a maximum there.", "The values leave out spin–orbit coupling."], "structure": {"cell": {"a": 3.144, "b": 4.44, "c": 8.854}, "sites": [["V", "1a", 0, 0, 0], ["W", "1c", 0, 0, 0.5], ["W", "2r", 0, 0.5, 0.247], ["Mo", "1f", 0.5, 0.5, 0], ["Mo", "1h", 0.5, 0.5, 0.5], ["Mo", "2s", 0.5, 0, 0.2468]], "relaxed_in": "r²SCAN", "starting_structure": "a calculated one from the Alexandria database"}, "values": {"mean_charges_e": {"V": 0.78, "W": -0.13, "Mo": -0.1}, "charges_of_unlike_sites_e": {"W1": -0.06, "W2": -0.17, "Mo1": -0.23, "Mo2": 0.05, "Mo3": -0.1}, "mean_basin_volumes_Å3": {"V": 10.8, "W": 16.6, "Mo": 15.7}}, "ground_state": {"method": "r²SCAN", "program": "our DFT code", "energy_above_hull_meV_per_atom": 6, "magnetic_order": "none"}, "run_times": {"this_property": ["Our DFT code, r²SCAN single point with Bader charges (8 atoms, 704 k-points): 51 s on 4 vCPUs (AMD EPYC)."]}}